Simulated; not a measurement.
{"formula": "LaPO4", "space_group": "Pnma", "property": "refractive index and optical absorption", "method": {"name": "r²SCAN by independent particles, moved to HSE06's gap, without excitons, local fields, phonons or spin–orbit coupling", "program": "dft", "known_error": "In our tests on 54 crystals with direct gaps over 1.2 eV, it missed the refractive index measured below the gap by 3% on average, while Abbe numbers were about a quarter too high, and absorption near the edge was often only half the measured."}, "notes": ["r²SCAN misplaces the f levels of La, so the transitions from or to them are unreliable.", "The onsets share the error of HSE06's gap. In our tests on 19 crystals other than halides to which it gave over 6 eV, HSE06 missed the measured gap, mostly an edge of absorption, by 0.65 eV on average, and was usually too narrow.", "The remaining notes are on the crystal's structure and ground state.", "The gap in r²SCAN is typically 20 to 30% too narrow, by our tests."], "values": {"refractive_index_at_long_wavelengths": 1.68, "electronic_permittivity": 2.83, "refractive_index_at_589_nm": 1.7, "refractive_index_at_589_nm_by_polarisation": {"along a": 1.71, "along b": 1.69, "along c": 1.7}, "birefringence_at_long_wavelengths": 0.021, "birefringence_at_589_nm": 0.021, "abbe_number": 65, "onset_of_direct_absorption_at_1_per_μm_eV": 6.91, "onset_above_band_gap_eV": 0.22, "onset_of_direct_absorption_at_10_per_μm_eV": 7.16, "direct_absorption_at_589_nm_per_μm": 0, "efficiency_of_an_ideal_solar_cell_0.5_μm_thick_by_direct_absorption_percent": 0.0}, "measured": ["Measured on LaPO4 (monazite, P21/c): refractive index 1.787 (at 589 nm, middle principal value).", "Measured on LaPO4 (monazite, P21/c): refractive index 1.785 (at 589 nm, least principal value).", "Measured on LaPO4 (monazite, P21/c): refractive index 1.84 (at 589 nm, greatest principal value)."], "structure": {"cell": {"a": 7.446, "b": 5.223, "c": 9.179}, "sites": [["La", "4c", 0.0179, 0.25, 0.1965], ["P", "4c", 0.2527, 0.25, 0.5797], ["O", "4c", 0.202, 0.25, 0.4175], ["O", "4c", 0.4628, 0.25, 0.5841], ["O", "8d", 0.1899, 0.0071, 0.6568]], "relaxed_in": "r²SCAN", "starting_structure": "a calculated one from the Alexandria database"}, "ground_state": {"method": "r²SCAN", "program": "dft", "energy_above_hull_meV_per_atom": 57, "magnetic_order": "none"}, "notes_on_the_results": {"notes": ["Every transition is moved up by 1.60 eV, which makes the least direct gap 6.70 eV, as in HSE06. That is also its band gap.", "The transition across r²SCAN's least direct gap, at Γ, is forbidden or nearly so: its Kane energy 2|p|²/m is under 0.01 eV. The first transition at that point whose mean Kane energy is 1 eV or more lies 1.66 eV higher.", "Some polarisation reaches 1 per μm at 6.89 eV, and at 6.98 eV all of them do, a spread of 0.09 eV. By axis, it is first reached at 6.98 eV along a, 6.93 eV along b and 6.89 eV along c.", "Up to 14 eV, the mean ε₂, smoothed by 0.1 eV, has peaks of 1.2 at 7.5 eV, 3.7 at 10.9 eV, 3.9 at 11.7 eV and 2.9 at 13.0 eV.", "The remaining notes are on the crystal's structure and ground state.", "The crystal lies 57 meV per atom above another structure of this formula, a measured one (COD 9001647) in space group P2_1/c."]}, "run_times": {"this_property": ["HSE06 single point with band energies (24 atoms, 18 k-points, bands at 7 k-points): 20 s on 16 vCPUs (AMD EPYC).", "r²SCAN single point with independent-particle optics (24 atoms, 54 k-points, 203 bands, k·p interpolation between the k-points): 87 s on 4 vCPUs (AMD EPYC).", "r²SCAN single point with independent-particle optics (24 atoms, 54 k-points, 1 k-point for the optics, 95 empty bands): 28 s on 4 vCPUs (AMD EPYC).", "Together these used 13 vCPU-minutes."]}}